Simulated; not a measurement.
{"material": "amorphous Si₀.₈Ti₀.₂O₂ on GaN", "family": "amorphous insulators on GaN and silicon carbide", "design": {"channel": "GaN", "host": "Si", "guest": "Ti", "share": 0.2, "nitrogen": 0}, "what": "one periodic stack of amorphous Si₀.₈Ti₀.₂O₂ and GaN(0001), with two interfaces", "formula": "Ga120Ti8H18N120O89Si32", "method": "Quenched from the melt with the learned potential PET-MAD, and partly relaxed in r²SCAN with the channel's inner planes held. The barriers use this stack's line-up, HSE06 edges for the channel, and dielectric-dependent PBE0 edges for the vibrating glass. The channel is two mirrored halves, whose backs are capped with hydrogen and face each other across a gap.", "check_against_measurements": {"summary": "Barriers for holes were compared with 18 photoemission values from three groups, mostly of simple oxides on GaN. A change of insulator within one group's values was 0.63 eV off, against 1.03 eV for predicting no change, but among the metal oxides alone it was hardly better than predicting no change. Barriers for electrons failed the same check (1.6 eV off, no better than no change), and oxynitrides, the interface's own dipole and the other properties are unchecked.", "properties": {"barrier for holes": {"bar": "missed, with an error in a change of 0.63 eV, where 0.5 was allowed and predicting no change gives 1.03", "least_change_taken_as_resolved": "0.65 eV"}}, "failed": {"barrier for electrons": "an error in a change of 1.63 eV, against a bar of 0.50 and 1.60 for predicting no change"}}, "known_limit": "Against 12 measured cases on GaN and SiC, ten of this method's conduction edges were within about 0.8 eV, as often high as low. MgO's was about 3 eV too low, and that of an oxide of Al and Ti 1.5 eV too high. So a change in the barrier for electrons between insulators was no better than predicting none.", "caveats": ["By our own rule, a cell is partly crystallised if its cations' strongest Bragg peak is over half a perfect crystal's. Glassy ones have 0.15 to 0.4 of it, and some lie between.", "The hybrid's gaps of these glasses can miss those of real films by about 2 eV either way. Silica's is 9.9 eV against a measured 8.9 (Afanas'ev and Stesmans, 2000), and MgO's barriers on GaN are 2.3 eV for holes and 0.1 for electrons, against a measured 1.2 and 2.8 (Supardan and colleagues, 2019)."], "against_photoemission": "This very pair wasn't compared. In the check's SiO₂ on GaN, the barrier for holes is within 0.1 eV of the median of 2 series of measurements (whose values span 1.2 eV). This design may miss by another amount.", "quench_ps": 13.8, "partly_crystallised": false, "strongest_bragg_peak_of_the_cations": 0.246, "barriers_ev": {"electrons": 2.571, "holes": 2.032}, "r2scan_gap_at_one_k_point_ev": 1.826, "largest_force_left_ev_angstrom": 0.139, "structure_from_learned_potential": {"lattice_angstrom": [[9.567, 5.524, 0.0], [-9.567, 5.524, 0.0], [0.0, 0.0, 47.916]], "sites_fractional": [["Ga", 0.9964, 0.5023, 0.585], ["Ga", 0.1635, 0.8347, 0.5853], ["Ga", 0.9972, 0.0022, 0.5836], ["Ga", 0.1674, 0.3382, 0.5835], ["Ga", 0.3325, 0.6673, 0.5863], ["Ga", 0.336, 0.1717, 0.5856], ["Ga", 0.4989, 0.5048, 0.5821], ["Ga", 0.6648, 0.8346, 0.5861], ["Ga", 0.5022, 0.0005, 0.5879], ["Ga", 0.6579, 0.3232, 0.5853], ["Ga", 0.8236, 0.6623, 0.5846], ["Ga", 0.8282, 0.1628, 0.5875], ["N", 0.1651, 0.6689, 0.5724], ["N", 0.3341, 0.0026, 0.574], ["N", 0.1689, 0.1701, 0.5719], ["N", 0.3306, 0.5018, 0.5708], ["N", 0.4961, 0.8311, 0.5722], ["N", 0.498, 0.3357, 0.5714], ["N", 0.6671, 0.6719, 0.5707], ["N", 0.8323, 0.0015, 0.5715], ["N", 0.6659, 0.1636, 0.5714], ["N", 0.8245, 0.4957, 0.5726], ["N", 0.9931, 0.8311, 0.5723], ["N", 0.9962, 0.3328, 0.5735], ["Ga", 0.1672, 0.6671, 0.5316], ["Ga", 0.3347, 0.0006, 0.5323], ["Ga", 0.1677, 0.1673, 0.5311], ["Ga", 0.333, 0.5009, 0.5306], ["Ga", 0.4996, 0.8331, 0.532], ["Ga", 0.5, 0.3333, 0.531], ["Ga", 0.6675, 0.6687, 0.5307], ["Ga", 0.8324, 0.0003, 0.5314], ["Ga", 0.6666, 0.1655, 0.5316], ["Ga", 0.8315, 0.4989, 0.5315], ["Ga", 0.9989, 0.8328, 0.5313], ["Ga", 0.9982, 0.3323, 0.5319], ["N", 0.0, 0.5, 0.518], ["N", 0.1667, 0.8333, 0.518], ["N", 0.0, 0.0, 0.518], ["N", 0.1667, 0.3333, 0.518], ["N", 0.3333, 0.6667, 0.518], ["N", 0.3333, 0.1667, 0.518], ["N", 0.5, 0.5, 0.518], ["N", 0.6667, 0.8333, 0.518], ["N", 0.5, 0.0, 0.518], ["N", 0.6667, 0.3333, 0.518], ["N", 0.8333, 0.6667, 0.518], ["N", 0.8333, 0.1667, 0.518], ["Ga", 0.0, 0.5, 0.4771], ["Ga", 0.1667, 0.8333, 0.4771], ["Ga", 0.0, 0.0, 0.4771], ["Ga", 0.1667, 0.3333, 0.4771], ["Ga", 0.3333, 0.6667, 0.4771], ["Ga", 0.3333, 0.1667, 0.4771], ["Ga", 0.5, 0.5, 0.4771], ["Ga", 0.6667, 0.8333, 0.4771], ["Ga", 0.5, 0.0, 0.4771], ["Ga", 0.6667, 0.3333, 0.4771], ["Ga", 0.8333, 0.6667, 0.4771], ["Ga", 0.8333, 0.1667, 0.4771], ["N", 0.1667, 0.6667, 0.4638], ["N", 0.3333, 1.0, 0.4638], ["N", 0.1667, 0.1667, 0.4638], ["N", 0.3333, 0.5, 0.4638], ["N", 0.5, 0.8333, 0.4638], ["N", 0.5, 0.3333, 0.4638], ["N", 0.6667, 0.6667, 0.4638], ["N", 0.8333, 1.0, 0.4638], ["N", 0.6667, 0.1667, 0.4638], ["N", 0.8333, 0.5, 0.4638], ["N", 0.0, 0.8333, 0.4638], ["N", 1.0, 0.3333, 0.4638], ["Ga", 0.1667, 0.6667, 0.4229], ["Ga", 0.3333, 1.0, 0.4229], ["Ga", 0.1667, 0.1667, 0.4229], ["Ga", 0.3333, 0.5, 0.4229], ["Ga", 0.5, 0.8333, 0.4229], ["Ga", 0.5, 0.3333, 0.4229], ["Ga", 0.6667, 0.6667, 0.4229], ["Ga", 0.8333, 1.0, 0.4229], ["Ga", 0.6667, 0.1667, 0.4229], ["Ga", 0.8333, 0.5, 0.4229], ["Ga", 0.0, 0.8333, 0.4229], ["Ga", 1.0, 0.3333, 0.4229], ["N", 0.0, 0.5, 0.4096], ["N", 0.1667, 0.8333, 0.4096], ["N", 0.0, 0.0, 0.4096], ["N", 0.1667, 0.3333, 0.4096], ["N", 0.3333, 0.6667, 0.4096], ["N", 0.3333, 0.1667, 0.4096], ["N", 0.5, 0.5, 0.4096], ["N", 0.6667, 0.8333, 0.4096], ["N", 0.5, 0.0, 0.4096], ["N", 0.6667, 0.3333, 0.4096], ["N", 0.8333, 0.6667, 0.4096], ["N", 0.8333, 0.1667, 0.4096], ["Ga", 0.0, 0.5, 0.3687], ["Ga", 0.1667, 0.8333, 0.3687], ["Ga", 0.0, 0.0, 0.3687], ["Ga", 0.1667, 0.3333, 0.3687], ["Ga", 0.3333, 0.6667, 0.3687], ["Ga", 0.3333, 0.1667, 0.3687], ["Ga", 0.5, 0.5, 0.3687], ["Ga", 0.6667, 0.8333, 0.3687], ["Ga", 0.5, 0.0, 0.3687], ["Ga", 0.6667, 0.3333, 0.3687], ["Ga", 0.8333, 0.6667, 0.3687], ["Ga", 0.8333, 0.1667, 0.3687], ["N", 0.1667, 0.6667, 0.3554], ["N", 0.3333, 1.0, 0.3554], ["N", 0.1667, 0.1667, 0.3554], ["N", 0.3333, 0.5, 0.3554], ["N", 0.5, 0.8333, 0.3554], ["N", 0.5, 0.3333, 0.3554], ["N", 0.6667, 0.6667, 0.3554], ["N", 0.8333, 1.0, 0.3554], ["N", 0.6667, 0.1667, 0.3554], ["N", 0.8333, 0.5, 0.3554], ["N", 0.0, 0.8333, 0.3554], ["N", 1.0, 0.3333, 0.3554], ["H", 0.3333, 1.0, 0.3341], ["H", 0.1667, 0.1667, 0.3341], ["H", 0.3333, 0.5, 0.3341], ["H", 0.5, 0.8333, 0.3341], ["H", 0.6667, 0.6667, 0.3341], ["H", 0.6667, 0.1667, 0.3341], ["H", 0.8333, 0.5, 0.3341], ["H", 0.0, 0.8333, 0.3341], ["H", 1.0, 0.3333, 0.3341], ["Ga", 0.0031, 0.5038, 0.9995], ["Ga", 0.1653, 0.835, 0.9996], ["Ga", 0.0122, 0.0114, 0.9959], ["Ga", 0.1665, 0.3379, 0.0028], ["Ga", 0.3321, 0.6698, 0.0009], ["Ga", 0.3358, 0.1716, 0.9993], ["Ga", 0.4961, 0.5022, 0.9997], ["Ga", 0.6676, 0.836, 0.0057], ["Ga", 0.503, 0.0065, 0.9977], ["Ga", 0.6709, 0.339, 0.0061], ["Ga", 0.8339, 0.6721, 0.9973], ["Ga", 0.8393, 0.1725, 0.0007], ["N", 0.1663, 0.6695, 0.0139], ["N", 0.3358, 0.0026, 0.0123], ["N", 0.1704, 0.1728, 0.0139], ["N", 0.3332, 0.5041, 0.0153], ["N", 0.5017, 0.8398, 0.0129], ["N", 0.5035, 0.3386, 0.0133], ["N", 0.6651, 0.6676, 0.0131], ["N", 0.8382, 0.0018, 0.0121], ["N", 0.6701, 0.1706, 0.0133], ["N", 0.8368, 0.5079, 0.0129], ["N", 0.9976, 0.8388, 0.012], ["N", 0.0012, 0.3382, 0.0155], ["Ga", 0.1663, 0.6668, 0.0541], ["Ga", 0.3333, 0.9999, 0.0533], ["Ga", 0.1667, 0.1669, 0.0541], ["Ga", 0.3331, 0.5004, 0.0549], ["Ga", 0.4988, 0.834, 0.0545], ["Ga", 0.4986, 0.3336, 0.0545], ["Ga", 0.6666, 0.6652, 0.0543], ["Ga", 0.8366, 0.0015, 0.054], ["Ga", 0.6669, 0.1656, 0.0546], ["Ga", 0.836, 0.5029, 0.0543], ["Ga", 0.9995, 0.8346, 0.0529], ["Ga", 0.0007, 0.3347, 0.055], ["N", 0.0, 0.5, 0.0676], ["N", 0.1667, 0.8333, 0.0676], ["N", 0.0, 0.0, 0.0676], ["N", 0.1667, 0.3333, 0.0676], ["N", 0.3333, 0.6667, 0.0676], ["N", 0.3333, 0.1667, 0.0676], ["N", 0.5, 0.5, 0.0676], ["N", 0.6667, 0.8333, 0.0676], ["N", 0.5, 0.0, 0.0676], ["N", 0.6667, 0.3333, 0.0676], ["N", 0.8333, 0.6667, 0.0676], ["N", 0.8333, 0.1667, 0.0676], ["Ga", 0.0, 0.5, 0.1084], ["Ga", 0.1667, 0.8333, 0.1084], ["Ga", 0.0, 0.0, 0.1084], ["Ga", 0.1667, 0.3333, 0.1084], ["Ga", 0.3333, 0.6667, 0.1084], ["Ga", 0.3333, 0.1667, 0.1084], ["Ga", 0.5, 0.5, 0.1084], ["Ga", 0.6667, 0.8333, 0.1084], ["Ga", 0.5, 0.0, 0.1084], ["Ga", 0.6667, 0.3333, 0.1084], ["Ga", 0.8333, 0.6667, 0.1084], ["Ga", 0.8333, 0.1667, 0.1084], ["N", 0.1667, 0.6667, 0.1218], ["N", 0.3333, 1.0, 0.1218], ["N", 0.1667, 0.1667, 0.1218], ["N", 0.3333, 0.5, 0.1218], ["N", 0.5, 0.8333, 0.1218], ["N", 0.5, 0.3333, 0.1218], ["N", 0.6667, 0.6667, 0.1218], ["N", 0.8333, 1.0, 0.1218], ["N", 0.6667, 0.1667, 0.1218], ["N", 0.8333, 0.5, 0.1218], ["N", 0.0, 0.8333, 0.1218], ["N", 1.0, 0.3333, 0.1218], ["Ga", 0.1667, 0.6667, 0.1626], ["Ga", 0.3333, 1.0, 0.1626], ["Ga", 0.1667, 0.1667, 0.1626], ["Ga", 0.3333, 0.5, 0.1626], ["Ga", 0.5, 0.8333, 0.1626], ["Ga", 0.5, 0.3333, 0.1626], ["Ga", 0.6667, 0.6667, 0.1626], ["Ga", 0.8333, 1.0, 0.1626], ["Ga", 0.6667, 0.1667, 0.1626], ["Ga", 0.8333, 0.5, 0.1626], ["Ga", 0.0, 0.8333, 0.1626], ["Ga", 1.0, 0.3333, 0.1626], ["N", 0.0, 0.5, 0.176], ["N", 0.1667, 0.8333, 0.176], ["N", 0.0, 0.0, 0.176], ["N", 0.1667, 0.3333, 0.176], ["N", 0.3333, 0.6667, 0.176], ["N", 0.3333, 0.1667, 0.176], ["N", 0.5, 0.5, 0.176], ["N", 0.6667, 0.8333, 0.176], ["N", 0.5, 0.0, 0.176], ["N", 0.6667, 0.3333, 0.176], ["N", 0.8333, 0.6667, 0.176], ["N", 0.8333, 0.1667, 0.176], ["Ga", 0.0, 0.5, 0.2168], ["Ga", 0.1667, 0.8333, 0.2168], ["Ga", 0.0, 0.0, 0.2168], ["Ga", 0.1667, 0.3333, 0.2168], ["Ga", 0.3333, 0.6667, 0.2168], ["Ga", 0.3333, 0.1667, 0.2168], ["Ga", 0.5, 0.5, 0.2168], ["Ga", 0.6667, 0.8333, 0.2168], ["Ga", 0.5, 0.0, 0.2168], ["Ga", 0.6667, 0.3333, 0.2168], ["Ga", 0.8333, 0.6667, 0.2168], ["Ga", 0.8333, 0.1667, 0.2168], ["N", 0.1667, 0.6667, 0.2302], ["N", 0.3333, 1.0, 0.2302], ["N", 0.1667, 0.1667, 0.2302], ["N", 0.3333, 0.5, 0.2302], ["N", 0.5, 0.8333, 0.2302], ["N", 0.5, 0.3333, 0.2302], ["N", 0.6667, 0.6667, 0.2302], ["N", 0.8333, 1.0, 0.2302], ["N", 0.6667, 0.1667, 0.2302], ["N", 0.8333, 0.5, 0.2302], ["N", 0.0, 0.8333, 0.2302], ["N", 1.0, 0.3333, 0.2302], ["H", 0.3333, 1.0, 0.2515], ["H", 0.1667, 0.1667, 0.2515], ["H", 0.3333, 0.5, 0.2515], ["H", 0.5, 0.8333, 0.2515], ["H", 0.6667, 0.6667, 0.2515], ["H", 0.6667, 0.1667, 0.2515], ["H", 0.8333, 0.5, 0.2515], ["H", 0.0, 0.8333, 0.2515], ["H", 1.0, 0.3333, 0.2515], ["O", 0.5839, 0.2411, 0.6194], ["O", 0.7913, 0.5428, 0.9108], ["O", 0.358, 0.4871, 0.6669], ["Si", 0.359, 0.0395, 0.6957], ["O", 0.2226, 0.3732, 0.872], ["O", 0.3372, 0.2056, 0.6267], ["O", 0.078, 0.6713, 0.8143], ["O", 0.2001, 0.0041, 0.7002], ["Si", 0.8401, 0.2508, 0.8985], ["O", 0.011, 0.4465, 0.7806], ["O", 0.0897, 0.2672, 0.8283], ["O", 0.3771, 0.9062, 0.6892], ["Si", 0.7366, 0.007, 0.8559], ["O", 0.8321, 0.1402, 0.8756], ["Ti", 0.9991, 0.1777, 0.7051], ["O", 0.5161, 0.3331, 0.7457], ["O", 0.1048, 0.2017, 0.674], ["O", 0.8903, 0.1855, 0.9648], ["O", 0.4632, 0.7143, 0.6959], ["O", 0.9833, 0.3153, 0.9174], ["O", 0.5757, 0.0006, 0.7896], ["O", 0.6933, 0.4783, 0.8611], ["O", 0.583, 0.4129, 0.6547], ["O", 0.3189, 0.5192, 0.8231], ["O", 0.2336, 0.233, 0.9171], ["Si", 0.5279, 0.3793, 0.8633], ["O", 0.6823, 0.859, 0.6237], ["Si", 0.1235, 0.8286, 0.9314], ["O", 0.5396, 0.0303, 0.961], ["O", 0.4315, 0.1535, 0.6707], ["O", 0.7761, 0.637, 0.9615], ["Si", 0.3929, 0.1867, 0.8341], ["O", 0.6568, 0.9271, 0.927], ["O", 0.6918, 0.7157, 0.9168], ["O", 0.6655, 0.2937, 0.7065], ["O", 0.7988, 0.1346, 0.6251], ["O", 0.5183, 0.5427, 0.619], ["Si", 0.576, 0.4982, 0.7425], ["Si", 0.2557, 0.5, 0.6441], ["O", 0.7442, 0.5802, 0.7388], ["Si", 0.8283, 0.5121, 0.88], ["O", 0.3362, 0.6549, 0.9633], ["O", 0.8108, 0.0154, 0.8265], ["Si", 0.6651, 0.9877, 0.6361], ["O", 0.467, 0.3592, 0.8308], ["O", 0.0977, 0.4967, 0.8488], ["O", 0.1295, 0.8451, 0.6225], ["Ti", 0.3434, 0.8064, 0.8922], ["O", 0.1898, 0.3521, 0.6241], ["Si", 0.8656, 0.04, 0.7945], ["O", 0.1889, 0.7475, 0.9138], ["O", 0.4653, 0.4283, 0.8885], ["Si", 0.9973, 0.5091, 0.6542], ["O", 0.8554, 0.3891, 0.6682], ["Si", 0.1438, 0.1808, 0.8093], ["O", 0.2163, 0.9933, 0.9243], ["O", 0.6572, 0.9805, 0.6707], ["Ti", 0.3954, 0.5629, 0.7873], ["Si", 0.3235, 0.5126, 0.9519], ["O", 0.9754, 0.7681, 0.716], ["O", 0.9051, 0.1934, 0.7813], ["Si", 0.3067, 0.3764, 0.8993], ["O", 0.9631, 0.0022, 0.7142], ["Si", 0.5748, 0.2357, 0.7348], ["O", 0.8409, 0.3746, 0.8814], ["Si", 0.8288, 0.3536, 0.7009], ["O", 0.718, 0.2224, 0.8189], ["Si", 0.5894, 0.0296, 0.9297], ["O", 0.8698, 0.2343, 0.7072], ["O", 0.5792, 0.9219, 0.7364], ["Si", 0.1013, 0.6459, 0.847], ["Si", 0.9837, 0.5769, 0.7888], ["O", 0.7951, 0.6485, 0.6265], ["Si", 0.4898, 0.59, 0.6869], ["O", 0.162, 0.3764, 0.963], ["O", 0.6804, 0.2356, 0.7582], ["O", 0.4392, 0.092, 0.7257], ["O", 0.0223, 0.6559, 0.6677], ["O", 0.4405, 0.0911, 0.8176], ["Si", 0.5752, 0.0709, 0.8189], ["O", 0.0263, 0.0489, 0.6213], ["O", 0.3461, 0.1883, 0.9622], ["Ti", 0.5306, 0.8958, 0.6988], ["O", 0.9765, 0.4595, 0.9626], ["Si", 0.6294, 0.808, 0.9036], ["O", 0.2232, 0.2932, 0.7842], ["O", 0.9837, 0.885, 0.6679], ["O", 0.9761, 0.5234, 0.6218], ["O", 0.819, 0.4731, 0.7954], ["O", 0.123, 0.4808, 0.6621], ["Ti", 0.9841, 0.7587, 0.6444], ["Si", 0.4915, 0.2533, 0.6436], ["Ti", 0.1583, 0.1805, 0.6404], ["O", 0.97, 0.6326, 0.8653], ["O", 0.2578, 0.5239, 0.7624], ["O", 0.4527, 0.2057, 0.8663], ["O", 0.013, 0.0426, 0.7959], ["Si", 0.0303, 0.9143, 0.7006], ["O", 0.9656, 0.7918, 0.9234], ["Si", 0.906, 0.6266, 0.7336], ["O", 0.5854, 0.9927, 0.8469], ["Ti", 0.1118, 0.3527, 0.7662], ["O", 0.2305, 0.1249, 0.8268], ["O", 0.9992, 0.6706, 0.762], ["Ti", 0.8044, 0.3026, 0.7867], ["Si", 0.5944, 0.8949, 0.7691], ["O", 0.1096, 0.2897, 0.7317], ["O", 0.708, 0.1845, 0.9197], ["O", 0.5185, 0.9706, 0.6246], ["O", 0.7098, 0.8732, 0.8741], ["Si", 0.2137, 0.1189, 0.9411], ["O", 0.6339, 0.6539, 0.6687], ["O", 0.9148, 0.4955, 0.7199], ["Si", 0.9963, 0.3338, 0.9508], ["O", 0.0695, 0.055, 0.9597], ["O", 0.463, 0.7366, 0.8958], ["Si", 0.6343, 0.5676, 0.6414], ["O", 0.4613, 0.9744, 0.9072], ["O", 0.5026, 0.5177, 0.7149], ["Si", 0.1868, 0.4198, 0.843], ["O", 0.7515, 0.9195, 0.7746], ["O", 0.2501, 0.77, 0.8582], ["O", 0.3088, 0.6296, 0.6237], ["O", 0.309, 0.4963, 0.919], ["O", 0.4433, 0.4847, 0.9636], ["O", 0.4819, 0.747, 0.7824], ["O", 0.1296, 0.7939, 0.9637], ["Si", 0.8047, 0.6736, 0.9287], ["O", 0.5308, 0.5406, 0.771]]}, "structure_after_r2scan": {"lattice_angstrom": [[9.567, 5.524, 0.0], [-9.567, 5.524, 0.0], [0.0, 0.0, 47.916]], "sites_fractional": [["Ga", 0.9977, 0.4991, 0.585], ["Ga", 0.1644, 0.8327, 0.5855], ["Ga", 0.9987, 0.0012, 0.5839], ["Ga", 0.1688, 0.3365, 0.5839], ["Ga", 0.3345, 0.6656, 0.5866], ["Ga", 0.3377, 0.1707, 0.586], ["Ga", 0.5007, 0.5031, 0.5823], ["Ga", 0.666, 0.8333, 0.5862], ["Ga", 0.5038, 0.9993, 0.5882], ["Ga", 0.6587, 0.3209, 0.5852], ["Ga", 0.8256, 0.6611, 0.5849], ["Ga", 0.8291, 0.1609, 0.5876], ["N", 0.1666, 0.6668, 0.5727], ["N", 0.3348, 0.0012, 0.5743], ["N", 0.1706, 0.169, 0.5721], ["N", 0.3323, 0.5003, 0.571], ["N", 0.4974, 0.8299, 0.5722], ["N", 0.4991, 0.3339, 0.5713], ["N", 0.6687, 0.6705, 0.571], ["N", 0.8338, 0.0, 0.5716], ["N", 0.6672, 0.162, 0.5714], ["N", 0.8263, 0.4944, 0.5728], ["N", 0.9945, 0.83, 0.5724], ["N", 0.9977, 0.3303, 0.5734], ["Ga", 0.1676, 0.6669, 0.5318], ["Ga", 0.3348, 0.0005, 0.5324], ["Ga", 0.1679, 0.1673, 0.5313], ["Ga", 0.3331, 0.5008, 0.5308], ["Ga", 0.4997, 0.8329, 0.5321], ["Ga", 0.4999, 0.333, 0.531], ["Ga", 0.6678, 0.6687, 0.5308], ["Ga", 0.8327, 0.0002, 0.5315], ["Ga", 0.6667, 0.1652, 0.5315], ["Ga", 0.8317, 0.4988, 0.5316], ["Ga", 0.9989, 0.8327, 0.5314], ["Ga", 0.9985, 0.3318, 0.532], ["N", 0.0, 0.5, 0.518], ["N", 0.1667, 0.8333, 0.518], ["N", 0.0, 0.0, 0.518], ["N", 0.1667, 0.3333, 0.518], ["N", 0.3333, 0.6667, 0.518], ["N", 0.3333, 0.1667, 0.518], ["N", 0.5, 0.5, 0.518], ["N", 0.6667, 0.8333, 0.518], ["N", 0.5, 0.0, 0.518], ["N", 0.6667, 0.3333, 0.518], ["N", 0.8333, 0.6667, 0.518], ["N", 0.8333, 0.1667, 0.518], ["Ga", 0.0, 0.5, 0.4771], ["Ga", 0.1667, 0.8333, 0.4771], ["Ga", 0.0, 0.0, 0.4771], ["Ga", 0.1667, 0.3333, 0.4771], ["Ga", 0.3333, 0.6667, 0.4771], ["Ga", 0.3333, 0.1667, 0.4771], ["Ga", 0.5, 0.5, 0.4771], ["Ga", 0.6667, 0.8333, 0.4771], ["Ga", 0.5, 0.0, 0.4771], ["Ga", 0.6667, 0.3333, 0.4771], ["Ga", 0.8333, 0.6667, 0.4771], ["Ga", 0.8333, 0.1667, 0.4771], ["N", 0.1667, 0.6667, 0.4638], ["N", 0.3333, 1.0, 0.4638], ["N", 0.1667, 0.1667, 0.4638], ["N", 0.3333, 0.5, 0.4638], ["N", 0.5, 0.8333, 0.4638], ["N", 0.5, 0.3333, 0.4638], ["N", 0.6667, 0.6667, 0.4638], ["N", 0.8333, 1.0, 0.4638], ["N", 0.6667, 0.1667, 0.4638], ["N", 0.8333, 0.5, 0.4638], ["N", 0.0, 0.8333, 0.4638], ["N", 1.0, 0.3333, 0.4638], ["Ga", 0.1667, 0.6667, 0.4229], ["Ga", 0.3333, 1.0, 0.4229], ["Ga", 0.1667, 0.1667, 0.4229], ["Ga", 0.3333, 0.5, 0.4229], ["Ga", 0.5, 0.8333, 0.4229], ["Ga", 0.5, 0.3333, 0.4229], ["Ga", 0.6667, 0.6667, 0.4229], ["Ga", 0.8333, 1.0, 0.4229], ["Ga", 0.6667, 0.1667, 0.4229], ["Ga", 0.8333, 0.5, 0.4229], ["Ga", 0.0, 0.8333, 0.4229], ["Ga", 1.0, 0.3333, 0.4229], ["N", 0.0, 0.5, 0.4096], ["N", 0.1667, 0.8333, 0.4096], ["N", 0.0, 0.0, 0.4096], ["N", 0.1667, 0.3333, 0.4096], ["N", 0.3333, 0.6667, 0.4096], ["N", 0.3333, 0.1667, 0.4096], ["N", 0.5, 0.5, 0.4096], ["N", 0.6667, 0.8333, 0.4096], ["N", 0.5, 0.0, 0.4096], ["N", 0.6667, 0.3333, 0.4096], ["N", 0.8333, 0.6667, 0.4096], ["N", 0.8333, 0.1667, 0.4096], ["Ga", 0.0, 0.5, 0.3687], ["Ga", 0.1667, 0.8333, 0.3687], ["Ga", 0.0, 0.0, 0.3687], ["Ga", 0.1667, 0.3333, 0.3687], ["Ga", 0.3333, 0.6667, 0.3687], ["Ga", 0.3333, 0.1667, 0.3687], ["Ga", 0.5, 0.5, 0.3687], ["Ga", 0.6667, 0.8333, 0.3687], ["Ga", 0.5, 0.0, 0.3687], ["Ga", 0.6667, 0.3333, 0.3687], ["Ga", 0.8333, 0.6667, 0.3687], ["Ga", 0.8333, 0.1667, 0.3687], ["N", 0.1667, 0.6667, 0.3554], ["N", 0.3333, 1.0, 0.3554], ["N", 0.1667, 0.1667, 0.3554], ["N", 0.3333, 0.5, 0.3554], ["N", 0.5, 0.8333, 0.3554], ["N", 0.5, 0.3333, 0.3554], ["N", 0.6667, 0.6667, 0.3554], ["N", 0.8333, 1.0, 0.3554], ["N", 0.6667, 0.1667, 0.3554], ["N", 0.8333, 0.5, 0.3554], ["N", 0.0, 0.8333, 0.3554], ["N", 1.0, 0.3333, 0.3554], ["H", 0.3333, 1.0, 0.3341], ["H", 0.1667, 0.1667, 0.3341], ["H", 0.3333, 0.5, 0.3341], ["H", 0.5, 0.8333, 0.3341], ["H", 0.6667, 0.6667, 0.3341], ["H", 0.6667, 0.1667, 0.3341], ["H", 0.8333, 0.5, 0.3341], ["H", 0.0, 0.8333, 0.3341], ["H", 1.0, 0.3333, 0.3341], ["Ga", 0.0028, 0.5013, 0.9989], ["Ga", 0.1644, 0.8316, 0.9996], ["Ga", 0.0116, 0.0082, 0.9962], ["Ga", 0.166, 0.3357, 0.0029], ["Ga", 0.3319, 0.6668, 0.0004], ["Ga", 0.3352, 0.169, 0.9993], ["Ga", 0.4961, 0.4998, 0.9994], ["Ga", 0.6675, 0.8341, 0.0054], ["Ga", 0.502, 0.0027, 0.9977], ["Ga", 0.6707, 0.3374, 0.0054], ["Ga", 0.8346, 0.6699, 0.9974], ["Ga", 0.8388, 0.1694, 0.0009], ["N", 0.1665, 0.6663, 0.0137], ["N", 0.3351, 0.9998, 0.0123], ["N", 0.1702, 0.1708, 0.0138], ["N", 0.3333, 0.5018, 0.0151], ["N", 0.5008, 0.8363, 0.013], ["N", 0.5031, 0.3363, 0.0132], ["N", 0.665, 0.6655, 0.0129], ["N", 0.8381, 0.9994, 0.0124], ["N", 0.6692, 0.1684, 0.013], ["N", 0.8373, 0.5056, 0.0128], ["N", 0.9977, 0.8366, 0.0123], ["N", 0.0008, 0.3362, 0.0154], ["Ga", 0.1663, 0.6662, 0.0539], ["Ga", 0.3331, 0.9994, 0.0533], ["Ga", 0.1666, 0.1667, 0.0541], ["Ga", 0.3331, 0.5003, 0.0547], ["Ga", 0.4984, 0.8334, 0.0543], ["Ga", 0.4987, 0.3335, 0.0544], ["Ga", 0.6666, 0.665, 0.0541], ["Ga", 0.8364, 0.001, 0.054], ["Ga", 0.6667, 0.1656, 0.0544], ["Ga", 0.836, 0.5026, 0.0541], ["Ga", 0.9995, 0.8343, 0.053], ["Ga", 0.0007, 0.3347, 0.0549], ["N", 0.0, 0.5, 0.0676], ["N", 0.1667, 0.8333, 0.0676], ["N", 0.0, 0.0, 0.0676], ["N", 0.1667, 0.3333, 0.0676], ["N", 0.3333, 0.6667, 0.0676], ["N", 0.3333, 0.1667, 0.0676], ["N", 0.5, 0.5, 0.0676], ["N", 0.6667, 0.8333, 0.0676], ["N", 0.5, 0.0, 0.0676], ["N", 0.6667, 0.3333, 0.0676], ["N", 0.8333, 0.6667, 0.0676], ["N", 0.8333, 0.1667, 0.0676], ["Ga", 0.0, 0.5, 0.1084], ["Ga", 0.1667, 0.8333, 0.1084], ["Ga", 0.0, 0.0, 0.1084], ["Ga", 0.1667, 0.3333, 0.1084], ["Ga", 0.3333, 0.6667, 0.1084], ["Ga", 0.3333, 0.1667, 0.1084], ["Ga", 0.5, 0.5, 0.1084], ["Ga", 0.6667, 0.8333, 0.1084], ["Ga", 0.5, 0.0, 0.1084], ["Ga", 0.6667, 0.3333, 0.1084], ["Ga", 0.8333, 0.6667, 0.1084], ["Ga", 0.8333, 0.1667, 0.1084], ["N", 0.1667, 0.6667, 0.1218], ["N", 0.3333, 1.0, 0.1218], ["N", 0.1667, 0.1667, 0.1218], ["N", 0.3333, 0.5, 0.1218], ["N", 0.5, 0.8333, 0.1218], ["N", 0.5, 0.3333, 0.1218], ["N", 0.6667, 0.6667, 0.1218], ["N", 0.8333, 1.0, 0.1218], ["N", 0.6667, 0.1667, 0.1218], ["N", 0.8333, 0.5, 0.1218], ["N", 0.0, 0.8333, 0.1218], ["N", 1.0, 0.3333, 0.1218], ["Ga", 0.1667, 0.6667, 0.1626], ["Ga", 0.3333, 1.0, 0.1626], ["Ga", 0.1667, 0.1667, 0.1626], ["Ga", 0.3333, 0.5, 0.1626], ["Ga", 0.5, 0.8333, 0.1626], ["Ga", 0.5, 0.3333, 0.1626], ["Ga", 0.6667, 0.6667, 0.1626], ["Ga", 0.8333, 1.0, 0.1626], ["Ga", 0.6667, 0.1667, 0.1626], ["Ga", 0.8333, 0.5, 0.1626], ["Ga", 0.0, 0.8333, 0.1626], ["Ga", 1.0, 0.3333, 0.1626], ["N", 0.0, 0.5, 0.176], ["N", 0.1667, 0.8333, 0.176], ["N", 0.0, 0.0, 0.176], ["N", 0.1667, 0.3333, 0.176], ["N", 0.3333, 0.6667, 0.176], ["N", 0.3333, 0.1667, 0.176], ["N", 0.5, 0.5, 0.176], ["N", 0.6667, 0.8333, 0.176], ["N", 0.5, 0.0, 0.176], ["N", 0.6667, 0.3333, 0.176], ["N", 0.8333, 0.6667, 0.176], ["N", 0.8333, 0.1667, 0.176], ["Ga", 0.0, 0.5, 0.2168], ["Ga", 0.1667, 0.8333, 0.2168], ["Ga", 0.0, 0.0, 0.2168], ["Ga", 0.1667, 0.3333, 0.2168], ["Ga", 0.3333, 0.6667, 0.2168], ["Ga", 0.3333, 0.1667, 0.2168], ["Ga", 0.5, 0.5, 0.2168], ["Ga", 0.6667, 0.8333, 0.2168], ["Ga", 0.5, 0.0, 0.2168], ["Ga", 0.6667, 0.3333, 0.2168], ["Ga", 0.8333, 0.6667, 0.2168], ["Ga", 0.8333, 0.1667, 0.2168], ["N", 0.1667, 0.6667, 0.2302], ["N", 0.3333, 1.0, 0.2302], ["N", 0.1667, 0.1667, 0.2302], ["N", 0.3333, 0.5, 0.2302], ["N", 0.5, 0.8333, 0.2302], ["N", 0.5, 0.3333, 0.2302], ["N", 0.6667, 0.6667, 0.2302], ["N", 0.8333, 1.0, 0.2302], ["N", 0.6667, 0.1667, 0.2302], ["N", 0.8333, 0.5, 0.2302], ["N", 0.0, 0.8333, 0.2302], ["N", 1.0, 0.3333, 0.2302], ["H", 0.3333, 1.0, 0.2515], ["H", 0.1667, 0.1667, 0.2515], ["H", 0.3333, 0.5, 0.2515], ["H", 0.5, 0.8333, 0.2515], ["H", 0.6667, 0.6667, 0.2515], ["H", 0.6667, 0.1667, 0.2515], ["H", 0.8333, 0.5, 0.2515], ["H", 0.0, 0.8333, 0.2515], ["H", 1.0, 0.3333, 0.2515], ["O", 0.5792, 0.2325, 0.6186], ["O", 0.7918, 0.5267, 0.912], ["O", 0.3632, 0.4772, 0.667], ["Si", 0.363, 0.0347, 0.6967], ["O", 0.2194, 0.3527, 0.8718], ["O", 0.3373, 0.2016, 0.6274], ["O", 0.0809, 0.656, 0.8154], ["O", 0.2061, 0.0047, 0.7017], ["Si", 0.8364, 0.235, 0.8988], ["O", 0.0142, 0.4329, 0.7811], ["O", 0.0869, 0.2512, 0.8279], ["O", 0.3761, 0.8986, 0.69], ["Si", 0.7323, 0.9919, 0.8562], ["O", 0.8285, 0.1231, 0.8763], ["Ti", 0.9989, 0.1691, 0.7067], ["O", 0.5244, 0.332, 0.7468], ["O", 0.099, 0.1957, 0.6746], ["O", 0.8894, 0.1774, 0.965], ["O", 0.4647, 0.7068, 0.6948], ["O", 0.981, 0.3039, 0.9173], ["O", 0.5812, 0.9986, 0.7896], ["O", 0.6906, 0.4664, 0.8623], ["O", 0.5896, 0.4036, 0.6553], ["O", 0.316, 0.5034, 0.8234], ["O", 0.2294, 0.2172, 0.9171], ["Si", 0.5253, 0.3661, 0.8645], ["O", 0.6815, 0.8529, 0.6238], ["Si", 0.1209, 0.8142, 0.9318], ["O", 0.5361, 0.012, 0.9611], ["O", 0.4332, 0.1445, 0.6709], ["O", 0.7781, 0.632, 0.9616], ["Si", 0.3911, 0.1738, 0.8354], ["O", 0.6564, 0.9115, 0.9271], ["O", 0.6921, 0.7006, 0.9161], ["O", 0.6711, 0.2939, 0.707], ["O", 0.7981, 0.1285, 0.625], ["O", 0.522, 0.5293, 0.6193], ["Si", 0.5841, 0.4971, 0.7434], ["Si", 0.262, 0.4959, 0.6446], ["O", 0.7522, 0.5791, 0.7393], ["Si", 0.8255, 0.4961, 0.8807], ["O", 0.3331, 0.6462, 0.9627], ["O", 0.807, 0.0009, 0.8269], ["Si", 0.665, 0.982, 0.6364], ["O", 0.4645, 0.3459, 0.832], ["O", 0.0933, 0.4769, 0.8495], ["O", 0.1259, 0.8348, 0.6226], ["Ti", 0.3396, 0.7863, 0.8935], ["O", 0.191, 0.3477, 0.6245], ["Si", 0.863, 0.0238, 0.7951], ["O", 0.186, 0.7304, 0.9152], ["O", 0.4624, 0.4157, 0.8895], ["Si", 0.0012, 0.5005, 0.6546], ["O", 0.8638, 0.3776, 0.6693], ["Si", 0.1392, 0.1594, 0.8101], ["O", 0.2168, 0.9793, 0.9254], ["O", 0.6575, 0.9751, 0.671], ["Ti", 0.402, 0.561, 0.7885], ["Si", 0.3199, 0.5031, 0.9516], ["O", 0.9873, 0.7639, 0.7169], ["O", 0.907, 0.1784, 0.7817], ["Si", 0.3024, 0.361, 0.8996], ["O", 0.9649, 0.9941, 0.7158], ["Si", 0.5817, 0.2341, 0.7355], ["O", 0.8324, 0.3553, 0.8814], ["Si", 0.8342, 0.348, 0.7022], ["O", 0.7199, 0.2134, 0.8201], ["Si", 0.587, 0.0125, 0.9298], ["O", 0.8699, 0.226, 0.7098], ["O", 0.5786, 0.9123, 0.7367], ["Si", 0.0993, 0.6271, 0.8481], ["Si", 0.9879, 0.5639, 0.7895], ["O", 0.7986, 0.642, 0.6268], ["Si", 0.494, 0.5824, 0.6872], ["O", 0.1598, 0.3679, 0.9631], ["O", 0.6866, 0.2291, 0.7583], ["O", 0.4467, 0.0899, 0.726], ["O", 0.0188, 0.6456, 0.6674], ["O", 0.4415, 0.0827, 0.8181], ["Si", 0.5765, 0.063, 0.8194], ["O", 0.0294, 0.0453, 0.6218], ["O", 0.345, 0.1793, 0.9622], ["Ti", 0.5301, 0.8877, 0.699], ["O", 0.9745, 0.4509, 0.9622], ["Si", 0.6274, 0.792, 0.9037], ["O", 0.2172, 0.2652, 0.7841], ["O", 0.991, 0.8833, 0.6693], ["O", 0.9779, 0.5049, 0.6221], ["O", 0.8231, 0.4608, 0.7958], ["O", 0.1335, 0.4833, 0.663], ["Ti", 0.9842, 0.7546, 0.6455], ["Si", 0.4918, 0.2452, 0.6439], ["Ti", 0.1585, 0.1768, 0.6413], ["O", 0.9683, 0.6149, 0.8661], ["O", 0.264, 0.5082, 0.7637], ["O", 0.4515, 0.1928, 0.8676], ["O", 0.007, 0.0198, 0.7974], ["Si", 0.0366, 0.9106, 0.7021], ["O", 0.9655, 0.7793, 0.9223], ["Si", 0.9136, 0.6219, 0.7346], ["O", 0.5828, 0.9803, 0.8471], ["Ti", 0.1153, 0.3369, 0.7674], ["O", 0.2277, 0.109, 0.8286], ["O", 0.0047, 0.661, 0.7632], ["Ti", 0.807, 0.2895, 0.7875], ["Si", 0.5934, 0.8877, 0.7695], ["O", 0.1162, 0.2816, 0.7322], ["O", 0.7059, 0.1683, 0.9204], ["O", 0.5186, 0.9651, 0.6247], ["O", 0.7035, 0.8559, 0.8738], ["Si", 0.2121, 0.1058, 0.9414], ["O", 0.638, 0.6444, 0.669], ["O", 0.9218, 0.4919, 0.7203], ["Si", 0.9942, 0.3247, 0.9507], ["O", 0.068, 0.043, 0.9599], ["O", 0.4602, 0.717, 0.897], ["Si", 0.6381, 0.5575, 0.6419], ["O", 0.4598, 0.9574, 0.9071], ["O", 0.5091, 0.5145, 0.7156], ["Si", 0.184, 0.4021, 0.843], ["O", 0.7474, 0.9051, 0.775], ["O", 0.2488, 0.7502, 0.8595], ["O", 0.3194, 0.6255, 0.624], ["O", 0.2995, 0.4797, 0.9189], ["O", 0.442, 0.4788, 0.9633], ["O", 0.4744, 0.7434, 0.7831], ["O", 0.119, 0.7782, 0.9644], ["Si", 0.8054, 0.6611, 0.9285], ["O", 0.5397, 0.5434, 0.7716]]}, "definitions": "The barrier for holes is the channel's valence edge less the insulator's, and that for electrons is the insulator's conduction edge less the channel's. By our own rule, the glass's valence edge passes over one filled level for every 20 anions, which in oxides usually puts it 0.2 to 0.7 eV under the highest, and with nitrogen can put it further. Its conduction edge passes over up to as many empty levels that are spread over fewer than ten atoms.", "run_times": ["r²SCAN and HSE06 on the channel's crystal (4 atoms): 11 s on 16 vCPUs (Intel Xeon).", "melt, quench and vibrations of the glass with PET-MAD, 6 runs (120 atoms): 1,881 to 2,859 s each on 4 vCPUs (AMD EPYC).", "r²SCAN relaxation of the glass in the DFT code, 6 runs (120 atoms): 203 to 392 s each on 16 vCPUs (AMD EPYC).", "levels of the glass in the DFT code, once with HSE06 and twice with dielectric-dependent PBE0, 6 runs (120 atoms): 291 to 526 s each on 16 vCPUs (AMD EPYC, Intel Xeon).", "melt and quench of the insulator on the channel with PET-MAD, 10 runs (297 atoms): 1,023 to 2,937 s each on 16 vCPUs (AMD EPYC, Intel Xeon).", "r²SCAN relaxation of the stack in the DFT code, 10 runs (387 atoms): 346 to 816 s each on 16 vCPUs (AMD EPYC, Intel Xeon)."]}